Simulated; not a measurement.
{"material": "amorphous Zn₀.₉Hf₀.₁O₁.₁ on 4H-SiC", "family": "amorphous insulators on GaN and silicon carbide", "design": {"channel": "4H-SiC", "host": "Zn", "guest": "Hf", "share": 0.1, "nitrogen": 0}, "what": "one cell of amorphous Zn₀.₉Hf₀.₁O₁.₁", "formula": "Hf6Zn58O70", "method": "Quenched from the melt with the learned potential PET-MAD, which also gave the vibrations, and relaxed with its cell in r²SCAN (our DFT code). The gap with vibrations is from one snapshot, so its difference from the gap at rest is noisy. A gap is at Γ. It passes over one filled level for every 20 anions, and up to as many empty ones that are spread over fewer than ten atoms. The optical permittivity is from r²SCAN in VASP.", "check_against_measurements": {"summary": "Barriers for holes were compared with 18 photoemission values from three groups, mostly of simple oxides on GaN. A change of insulator within one group's values was 0.63 eV off, against 1.03 eV for predicting no change, but among the metal oxides alone it was hardly better than predicting no change. Barriers for electrons failed the same check (1.6 eV off, no better than no change), and oxynitrides, the interface's own dipole and the other properties are unchecked.", "properties": {"barrier for holes": {"bar": "missed, with an error in a change of 0.63 eV, where 0.5 was allowed and predicting no change gives 1.03", "least_change_taken_as_resolved": "0.65 eV"}}, "failed": {"barrier for electrons": "an error in a change of 1.63 eV, against a bar of 0.50 and 1.60 for predicting no change"}}, "known_limit": "Against 12 measured cases on GaN and SiC, ten of this method's conduction edges were within about 0.8 eV, as often high as low. MgO's was about 3 eV too low, and that of an oxide of Al and Ti 1.5 eV too high. So a change in the barrier for electrons between insulators was no better than predicting none.", "caveats": ["By our own rule, a cell is partly crystallised if its cations' strongest Bragg peak is over half a perfect crystal's. Glassy ones have 0.15 to 0.4 of it, and some lie between.", "The hybrid's gaps of these glasses can miss those of real films by about 2 eV either way. Silica's is 9.9 eV against a measured 8.9 (Afanas'ev and Stesmans, 2000), and MgO's barriers on GaN are 2.3 eV for holes and 0.1 for electrons, against a measured 1.2 and 2.8 (Supardan and colleagues, 2019)."], "quench_ps": 15.0, "partly_crystallised": false, "density_g_cm3": 5.899, "optical_permittivity_zz": 4.12, "gap_ev": {"r2scan": 1.677, "hse06": 2.879, "dielectric_dependent_pbe0": 3.533, "dielectric_dependent_pbe0_with_vibrations": 3.54}, "cations": {"Hf": {"anions_around": 5.833, "median_bond_angstrom": 2.098}, "Zn": {"anions_around": 3.914, "median_bond_angstrom": 1.975}}, "largest_force_left_ev_angstrom": 0.055, "structure_from_learned_potential": {"lattice_angstrom": [[11.886, 0.0, 0.0], [0.0, 11.886, 0.0], [0.0, 0.0, 11.886]], "sites_fractional": [["Hf", 0.9723, 0.1533, 0.7206], ["O", 0.3371, 0.6451, 0.6978], ["O", 0.5476, 0.043, 0.368], ["Hf", 0.1088, 0.3917, 0.7295], ["O", 0.7705, 0.6943, 0.1404], ["O", 0.0701, 0.2434, 0.3484], ["O", 0.7808, 0.6009, 0.7875], ["O", 0.5738, 0.0662, 0.8394], ["Zn", 0.9246, 0.2257, 0.4415], ["Zn", 0.5613, 0.471, 0.2524], ["O", 0.715, 0.4453, 0.5717], ["Zn", 0.3851, 0.2768, 0.6497], ["Zn", 0.1742, 0.1622, 0.5668], ["Zn", 0.6191, 0.6791, 0.7871], ["O", 0.7991, 0.9352, 0.8463], ["O", 0.1905, 0.1593, 0.9972], ["Zn", 0.3039, 0.515, 0.5548], ["Hf", 0.1639, 0.6917, 0.7105], ["O", 0.4051, 0.5316, 0.2156], ["Zn", 0.4873, 0.8827, 0.379], ["Zn", 0.2471, 0.2362, 0.8672], ["O", 0.315, 0.2217, 0.5151], ["O", 0.9988, 0.9978, 0.2978], ["Hf", 0.9961, 0.3757, 0.2318], ["Zn", 0.216, 0.2238, 0.1523], ["O", 0.425, 0.022, 0.6428], ["O", 0.535, 0.7469, 0.2943], ["Zn", 0.0582, 0.9402, 0.5687], ["Zn", 0.9131, 0.0935, 0.1865], ["Zn", 0.0258, 0.8821, 0.188], ["O", 0.9327, 0.1626, 0.8962], ["O", 0.3914, 0.7673, 0.0568], ["O", 0.6467, 0.9612, 0.6033], ["O", 0.8909, 0.6074, 0.499], ["Zn", 0.2545, 0.7534, 0.473], ["Zn", 0.8152, 0.4933, 0.4095], ["Zn", 0.2861, 0.4299, 0.2499], ["O", 0.2933, 0.4161, 0.6931], ["Zn", 0.4161, 0.6412, 0.3391], ["O", 0.0383, 0.9922, 0.7435], ["Zn", 0.1263, 0.7311, 0.9944], ["O", 0.9206, 0.8809, 0.5172], ["O", 0.348, 0.4989, 0.9595], ["Zn", 0.6915, 0.7014, 0.2858], ["Zn", 0.1867, 0.4679, 0.011], ["O", 0.1637, 0.3761, 0.1555], ["Zn", 0.703, 0.282, 0.0559], ["Zn", 0.5075, 0.8274, 0.1515], ["Zn", 0.9359, 0.6348, 0.836], ["O", 0.1318, 0.3582, 0.9068], ["O", 0.4029, 0.8244, 0.5077], ["O", 0.0046, 0.1435, 0.5549], ["Zn", 0.7839, 0.8455, 0.0979], ["Zn", 0.9216, 0.8718, 0.7766], ["Zn", 0.3792, 0.5226, 0.7984], ["O", 0.9044, 0.9496, 0.089], ["Hf", 0.6399, 0.0714, 0.2206], ["Zn", 0.4662, 0.7, 0.6063], ["Zn", 0.3778, 0.0727, 0.2355], ["O", 0.8629, 0.3564, 0.3417], ["Zn", 0.767, 0.5216, 0.0958], ["O", 0.3048, 0.9708, 0.8882], ["O", 0.5494, 0.231, 0.6033], ["Zn", 0.7107, 0.0252, 0.7447], ["O", 0.7635, 0.8166, 0.3796], ["Zn", 0.3084, 0.9551, 0.5589], ["O", 0.9993, 0.7476, 0.729], ["O", 0.1941, 0.8509, 0.6344], ["Zn", 0.5246, 0.9004, 0.6924], ["O", 0.9488, 0.3282, 0.7405], ["O", 0.5436, 0.3073, 0.9943], ["Zn", 0.1604, 0.3451, 0.4349], ["Hf", 0.7062, 0.2794, 0.6217], ["O", 0.7644, 0.2149, 0.4784], ["Zn", 0.5921, 0.0313, 0.9934], ["Zn", 0.2165, 0.0061, 0.036], ["O", 0.2613, 0.7137, 0.3161], ["O", 0.803, 0.1493, 0.6935], ["O", 0.1573, 0.8657, 0.0912], ["Zn", 0.3716, 0.8096, 0.8991], ["O", 0.6407, 0.2442, 0.2104], ["O", 0.5473, 0.5371, 0.8359], ["O", 0.7832, 0.401, 0.9761], ["O", 0.3926, 0.9146, 0.2494], ["Zn", 0.6983, 0.2899, 0.3535], ["Zn", 0.5103, 0.47, 0.9882], ["O", 0.964, 0.2371, 0.1325], ["O", 0.1825, 0.6102, 0.0967], ["O", 0.3935, 0.2248, 0.8043], ["O", 0.4472, 0.5825, 0.4922], ["O", 0.7268, 0.1175, 0.0508], ["Zn", 0.5538, 0.2372, 0.8487], ["Zn", 0.4075, 0.0609, 0.8026], ["O", 0.0019, 0.7348, 0.2666], ["O", 0.0729, 0.4949, 0.3364], ["Zn", 0.2769, 0.8218, 0.1913], ["Zn", 0.7776, 0.5952, 0.6231], ["Zn", 0.1786, 0.9262, 0.7933], ["Zn", 0.8441, 0.3016, 0.8651], ["O", 0.2182, 0.0722, 0.2038], ["O", 0.9702, 0.698, 0.9792], ["Zn", 0.4061, 0.2982, 0.4032], ["Zn", 0.9166, 0.7487, 0.4105], ["Zn", 0.8464, 0.0407, 0.9636], ["O", 0.0869, 0.5523, 0.7759], ["O", 0.6376, 0.9204, 0.1193], ["O", 0.2115, 0.7676, 0.8594], ["Zn", 0.4805, 0.2583, 0.13], ["O", 0.4922, 0.0917, 0.1153], ["Zn", 0.9356, 0.6596, 0.1318], ["O", 0.6781, 0.5523, 0.35], ["Zn", 0.8628, 0.9665, 0.3922], ["Zn", 0.7114, 0.8299, 0.5304], ["O", 0.3652, 0.2587, 0.2402], ["Zn", 0.0434, 0.2379, 0.9908], ["Zn", 0.354, 0.6128, 0.0816], ["O", 0.6416, 0.7052, 0.6172], ["O", 0.7881, 0.0682, 0.2931], ["Zn", 0.5458, 0.0822, 0.53], ["O", 0.6115, 0.5045, 0.1071], ["O", 0.1711, 0.6331, 0.5429], ["Zn", 0.1293, 0.0811, 0.3406], ["O", 0.0832, 0.4038, 0.5641], ["Zn", 0.6976, 0.4702, 0.8484], ["O", 0.1815, 0.0171, 0.4832], ["Zn", 0.5849, 0.4997, 0.4831], ["Zn", 0.0426, 0.5443, 0.4919], ["O", 0.551, 0.3674, 0.3838], ["O", 0.6862, 0.3157, 0.7906], ["O", 0.5062, 0.7962, 0.8065], ["O", 0.2948, 0.4274, 0.4121], ["O", 0.9176, 0.497, 0.1506], ["O", 0.1465, 0.2124, 0.7263], ["Zn", 0.1324, 0.6258, 0.2587]]}, "structure_after_r2scan": {"lattice_angstrom": [[11.679, 0.033, 0.162], [0.033, 12.168, 0.095], [0.162, 0.095, 11.853]], "sites_fractional": [["Hf", 0.9792, 0.1544, 0.7202], ["O", 0.3414, 0.6483, 0.7023], ["O", 0.5424, 0.0384, 0.3689], ["Hf", 0.1086, 0.3936, 0.7298], ["O", 0.7678, 0.6979, 0.1372], ["O", 0.069, 0.2454, 0.3434], ["O", 0.7802, 0.5983, 0.7888], ["O", 0.5736, 0.0686, 0.841], ["Zn", 0.9267, 0.2224, 0.4367], ["Zn", 0.5631, 0.4755, 0.2499], ["O", 0.7147, 0.4448, 0.5695], ["Zn", 0.3883, 0.2767, 0.6509], ["Zn", 0.1822, 0.1631, 0.5613], ["Zn", 0.6153, 0.6781, 0.7926], ["O", 0.7986, 0.9388, 0.8514], ["O", 0.189, 0.1626, 0.0015], ["Zn", 0.3016, 0.5095, 0.5496], ["Hf", 0.1668, 0.6905, 0.7127], ["O", 0.4037, 0.5344, 0.2151], ["Zn", 0.4888, 0.8801, 0.375], ["Zn", 0.2449, 0.2388, 0.8688], ["O", 0.3306, 0.2106, 0.5184], ["O", 0.9991, 0.9988, 0.2992], ["Hf", 0.9924, 0.379, 0.2262], ["Zn", 0.2151, 0.2258, 0.1553], ["O", 0.4248, 0.0129, 0.6477], ["O", 0.5342, 0.7457, 0.2924], ["Zn", 0.0571, 0.936, 0.57], ["Zn", 0.9144, 0.0945, 0.187], ["Zn", 0.0242, 0.883, 0.1921], ["O", 0.9362, 0.163, 0.8962], ["O", 0.3918, 0.7636, 0.059], ["O", 0.6513, 0.9617, 0.6072], ["O", 0.8875, 0.6089, 0.4986], ["Zn", 0.2538, 0.7536, 0.473], ["Zn", 0.8151, 0.4942, 0.4119], ["Zn", 0.2908, 0.4258, 0.2477], ["O", 0.2983, 0.4162, 0.6913], ["Zn", 0.4143, 0.6416, 0.3361], ["O", 0.0395, 0.9926, 0.7407], ["Zn", 0.1233, 0.7375, 0.9966], ["O", 0.9173, 0.879, 0.5177], ["O", 0.346, 0.4998, 0.96], ["Zn", 0.6938, 0.7023, 0.2874], ["Zn", 0.1826, 0.4697, 0.0103], ["O", 0.1636, 0.3778, 0.1546], ["Zn", 0.7072, 0.2788, 0.057], ["Zn", 0.5103, 0.8245, 0.1485], ["Zn", 0.9344, 0.6359, 0.8386], ["O", 0.1287, 0.3602, 0.9076], ["O", 0.4036, 0.821, 0.5056], ["O", 0.0128, 0.1498, 0.5537], ["Zn", 0.787, 0.8459, 0.0916], ["Zn", 0.9221, 0.8705, 0.7831], ["Zn", 0.3798, 0.521, 0.796], ["O", 0.9065, 0.9525, 0.0914], ["Hf", 0.6392, 0.07, 0.2203], ["Zn", 0.4687, 0.6974, 0.5999], ["Zn", 0.3763, 0.0632, 0.2332], ["O", 0.8572, 0.3626, 0.3373], ["Zn", 0.7692, 0.5204, 0.09], ["O", 0.301, 0.9707, 0.8893], ["O", 0.5542, 0.2256, 0.6038], ["Zn", 0.7145, 0.0283, 0.745], ["O", 0.7605, 0.8168, 0.381], ["Zn", 0.3108, 0.9494, 0.5604], ["O", 0.9996, 0.749, 0.7325], ["O", 0.1925, 0.8454, 0.631], ["Zn", 0.5295, 0.8986, 0.701], ["O", 0.9489, 0.3269, 0.7373], ["O", 0.5458, 0.3087, 0.996], ["Zn", 0.1466, 0.3534, 0.4276], ["Hf", 0.7093, 0.2793, 0.6208], ["O", 0.7684, 0.2163, 0.4766], ["Zn", 0.5943, 0.0292, 0.9932], ["Zn", 0.2133, 0.0108, 0.0382], ["O", 0.2565, 0.7118, 0.3166], ["O", 0.8068, 0.1519, 0.6941], ["O", 0.1577, 0.8689, 0.0914], ["Zn", 0.3703, 0.8119, 0.9027], ["O", 0.6405, 0.2388, 0.2118], ["O", 0.5474, 0.5349, 0.8334], ["O", 0.786, 0.397, 0.9745], ["O", 0.3908, 0.9094, 0.247], ["Zn", 0.6988, 0.2899, 0.3509], ["Zn", 0.5087, 0.4665, 0.9877], ["O", 0.9559, 0.2408, 0.135], ["O", 0.1765, 0.6116, 0.094], ["O", 0.3948, 0.2235, 0.8063], ["O", 0.4451, 0.5811, 0.4898], ["O", 0.7269, 0.1177, 0.0499], ["Zn", 0.5545, 0.235, 0.8538], ["Zn", 0.4056, 0.0634, 0.8038], ["O", 0.9997, 0.7351, 0.2657], ["O", 0.0665, 0.4941, 0.3362], ["Zn", 0.276, 0.8177, 0.19], ["Zn", 0.7715, 0.5926, 0.6244], ["Zn", 0.1785, 0.9227, 0.7928], ["Zn", 0.8427, 0.2974, 0.8626], ["O", 0.2176, 0.0755, 0.2056], ["O", 0.9647, 0.7075, 0.9777], ["Zn", 0.4061, 0.2953, 0.4016], ["Zn", 0.9141, 0.7486, 0.4118], ["Zn", 0.8504, 0.0416, 0.9643], ["O", 0.0879, 0.5516, 0.7766], ["O", 0.6383, 0.9226, 0.1182], ["O", 0.2117, 0.7697, 0.8588], ["Zn", 0.4812, 0.2559, 0.1324], ["O", 0.4911, 0.0939, 0.1159], ["Zn", 0.934, 0.6621, 0.1322], ["O", 0.6785, 0.5537, 0.347], ["Zn", 0.8583, 0.9625, 0.3904], ["Zn", 0.7183, 0.8326, 0.5378], ["O", 0.3603, 0.2659, 0.2396], ["Zn", 0.0397, 0.2418, 0.9922], ["Zn", 0.351, 0.6125, 0.0793], ["O", 0.6407, 0.7073, 0.6205], ["O", 0.786, 0.0682, 0.2953], ["Zn", 0.5422, 0.0794, 0.5326], ["O", 0.6118, 0.5074, 0.1012], ["O", 0.1742, 0.6311, 0.5454], ["Zn", 0.1289, 0.0801, 0.3456], ["O", 0.0841, 0.4111, 0.565], ["Zn", 0.6986, 0.4662, 0.8467], ["O", 0.1843, 0.0156, 0.4852], ["Zn", 0.5823, 0.4951, 0.4796], ["Zn", 0.0424, 0.5497, 0.4939], ["O", 0.5511, 0.3693, 0.3797], ["O", 0.6859, 0.3161, 0.7894], ["O", 0.5154, 0.8015, 0.8212], ["O", 0.2921, 0.4202, 0.4123], ["O", 0.9214, 0.5012, 0.1411], ["O", 0.1511, 0.2175, 0.7253], ["Zn", 0.1304, 0.6234, 0.2581]]}, "run_times": ["r²SCAN and HSE06 on the channel's crystal in our DFT code (8 atoms): 8 s on 16 vCPUs (Intel Xeon).", "melt, quench and vibrations of the glass with PET-MAD, 6 runs (134 atoms): 1,139 to 3,505 s each on 4 vCPUs (AMD EPYC, Intel Xeon).", "r²SCAN relaxation of the glass in our DFT code, 6 runs (134 atoms): 157 to 312 s each on 16 vCPUs (AMD EPYC, Intel Xeon).", "levels of the glass in our DFT code, once with HSE06 and twice with dielectric-dependent PBE0, 6 runs (134 atoms): 590 to 1,061 s each on 16 vCPUs (AMD EPYC, Intel Xeon).", "melt and quench of the insulator on the channel with PET-MAD, 10 runs (306 atoms): 820 to 2,465 s each on 16 vCPUs (AMD EPYC, Intel Xeon).", "r²SCAN relaxation of the stack in our DFT code, 10 runs (402 atoms): 261 to 783 s each on 16 vCPUs (AMD EPYC, Intel Xeon)."]}